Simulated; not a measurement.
{"formula": "WCo", "space_group": "P6_3/mmc", "property": "magnetocrystalline anisotropy and orbital moments", "method": {"name": "r²SCAN with spin–orbit coupling, in the projected form, by second variation, summed by tetrahedra, without the spins' canting", "program": "dft", "known_error": "On 20 ferromagnetic metals in our tests, given their measured structures and orders, it had the measured easy direction for 16 and the anisotropy constant within a factor of two for 10, but another order can reverse its sign. r²SCAN has no unique form for spins that can tilt. On 60 random magnets with small cells, in the DFT code but with smearing, older PAW data and coarser k-meshes, the spin–orbit part in its multicollinear form, which we trust less, differed from the projected form's by a median of 21%, and had the other sign for 6."}, "notes": ["With so heavy an element, second variation can be a third off a self-consistent result.", "The anisotropy is for 0 K, and includes the dipolar energy. We haven't tested the orbital moments against measurements.", "An element's sites are numbered as they come in the structure.", "The remaining notes are on the crystal's structure and ground state.", "r²SCAN puts the magnetic metals Cr, Fe and Co too low in energy beside many of their compounds, so one that has been made can seem unstable, most of all where that element is among its competing phases."], "caution": "The crystal's structure or ground state is in some doubt; see the notes after the results.", "values": {"anisotropy_constant_MJ_per_m3": -1.19, "anisotropy_energy_meV_per_magnetic_atom": -0.19, "easy_plane_at_right_angles_to": "c", "direction_is_clear_of_the_k_point_error": true, "orbital_moments_μB": {"spins along c": {"W2": 0.015, "Co": 0.044}, "spins along a": {"W2": -0.001, "Co": 0.059}}}, "structure": {"cell": {"a": 4.819, "c": 7.713}, "sites": [["W", "2a", 0, 0, 0], ["W", "4f", "1/3", "2/3", 0.0741], ["Co", "6h", 0.8249, 0.6498, 0.25]], "relaxed_in": "r²SCAN", "starting_structure": "a calculated one from the Open Quantum Materials Database"}, "ground_state": {"method": "r²SCAN", "program": "dft", "energy_above_hull_meV_per_atom": 137, "magnetic_order": "antiferromagnetic", "kind_of_order_is_decided_in_this_method": false}, "notes_on_the_results": {"notes": ["In the calculated order, spins are parallel out to 2.53 Å, and opposed in all of the Co–Co pairs at 4.12 Å and in none at 4.18 Å. The real crystal's pattern can be another.", "Spin–orbit coupling is added to the collinear state by second variation. In r²SCAN the spin moments within atomic spheres are Co ±0.76 μB.", "The spins lie in the plane at right angles to c. Along c they cost 0.192 meV per magnetic atom more, so K = −1.19 MJ/m³, to within about 0.07 from the k-points and how they are summed.", "In meV per magnetic atom, the energy along a less that along c is made of −0.170 from spin–orbit coupling in second variation with smearing, −0.010 from removing the smearing and −0.011 from the dipolar fields between the atoms (without a sample's shape). Half the change in each element's spin–orbit energy is W −0.146, Co −0.064. That splits what two elements cause together equally between them, and would add up to the first part if second order were exact.", "Orbital moments are means over a site's atoms, projected on orthogonalised (Löwdin) atomic orbitals, in second variation, and positive where parallel to the atom's spin.", "The dipolar part is summed over the spin density of the run without spin–orbit coupling. It leaves out each atom's field on itself, taking an atom to be all the points that lie nearest to it.", "In its projected form, r²SCAN sees the spin density only along the direction that is being tested, so a tilt of the spins away from that direction has no exchange field. Symmetry lets the spins cant when they lie along some of these directions. The projected form leaves out the energy of that canting, which can exceed the whole anisotropy, and reverse its sign.", "The finest k-mesh has 8,640 points. The directions' energies are summed on it by tetrahedra, which have no smearing but converge more slowly with the k-mesh. The density, the spin and orbital moments and the elements' shares have a Gaussian smearing of 0.1 eV. The PAW data and the cutoff, of 561 eV, are the defaults of the DFT code.", "The remaining notes are on the crystal's structure and ground state.", "Another structure of this formula, one built by analogy with a form of MoCo, in space group R-3m, lies 40 meV per atom below the crystal.", "The magnetic order is undecided, since the lowest states are too close to rank with confidence. DFT often gives a metal weak moments that the real one lacks, so this one's may not be real."]}, "run_times": {"this_property": ["r²SCAN single point (12 atoms, 320 k-points, spin-polarised): 65 s on 4 vCPUs (Intel Xeon).", "NumPy and SciPy, dipolar sum over the spin density: 12 s on 4 vCPUs (Intel Xeon).", "r²SCAN single point with force-theorem magnetic anisotropy, continued from the converged state, 2 runs (12 atoms, 320 k-points, spin-polarised): 8.8 min (2,560-point k-mesh for the non-self-consistent bands) and 21 min (8,640-point k-mesh for the non-self-consistent bands) on 4 vCPUs (Intel Xeon).", "Together these used 2.1 vCPU-hours."]}}